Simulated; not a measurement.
{"formula": "Cu2BeGeS4", "space_group": "I-42m", "property": "Raman spectrum", "method": {"name": "harmonic modes at Γ, from force constants, Born charges and Raman tensors by perturbation theory in r²SCAN, with Placzek's formula for a powder's areas at 532 nm and 300 K, off resonance", "program": "The DFT code, with our own scripts for the modes, their symmetries and their areas", "known_error": "In our tests on 40 insulators, half of 110 measured Raman lines were met within 1.4%, and nine in ten within 7%; the line of largest area was the one that is measured strongest in 8 of 10 crystals (whose spectra we took from memory), and no efficiency was set against a measured one."}, "notes": ["Strongest means of largest area. Widths aren't calculated, and a narrow line may stand taller.", "Only a few kinds of bond are examined in naming a mode's motion, so it may also stretch others.", "Copper's filled 3d levels lie too high in r²SCAN, which often makes the gap far too narrow, so the electrons' response may be several times too large.", "Stability away from Γ wasn't calculated.", "The remaining notes are on the crystal's structure and ground state.", "r²SCAN puts Cu's and Ag's filled d levels too high, so such a compound's gap is typically 0.6 to 1.1 eV too narrow, and can close."], "caution": "Some of these results are doubtful; see the notes after them.", "values": {"lines_allowed_by_symmetry": 14, "strongest_line_cm-1": 345, "strongest_line_percent_of_area": 34, "strongest_line_efficiency_1e-9_per_cm_per_sr": 12000, "total_efficiency_1e-9_per_cm_per_sr": 36000, "lines": [{"frequency_cm-1": 105, "symmetry": "B1", "area_percent_of_strongest": 1, "kinetic_energy_and_motion": "Cu 89%"}, {"frequency_cm-1": 105, "symmetry": "E", "area_percent_of_strongest": 2, "kinetic_energy_and_motion": "Cu 44%, Ge 33%, S 20%"}, {"frequency_cm-1": 118, "symmetry": "E", "area_percent_of_strongest": "<1", "kinetic_energy_and_motion": "Cu 89%"}, {"frequency_cm-1": 167, "symmetry": "B2", "area_percent_of_strongest": 4, "kinetic_energy_and_motion": "Ge 52%, Cu 26%, S 17%"}, {"frequency_cm-1": 219, "symmetry": "B2", "area_percent_of_strongest": 5, "kinetic_energy_and_motion": "S 51%, Cu 36%"}, {"frequency_cm-1": 249, "symmetry": "E", "area_percent_of_strongest": 52, "kinetic_energy_and_motion": "S 65%, Ge 17%, Cu 15%"}, {"frequency_cm-1": 279, "symmetry": "E", "area_percent_of_strongest": 5, "kinetic_energy_and_motion": "S 84%"}, {"frequency_cm-1": 318, "symmetry": "A1", "area_percent_of_strongest": 94, "kinetic_energy_and_motion": "S 100%"}, {"frequency_cm-1": 345, "symmetry": "A1", "area_percent_of_strongest": 100, "kinetic_energy_and_motion": "S 100%"}, {"frequency_cm-1": 351, "symmetry": "B1", "area_percent_of_strongest": 3, "kinetic_energy_and_motion": "S 89%"}, {"frequency_cm-1": 354, "symmetry": "E", "area_percent_of_strongest": 18, "kinetic_energy_and_motion": "S 73%, Ge 26%; stretches Ge–S"}, {"frequency_cm-1": 364, "symmetry": "B2", "area_percent_of_strongest": 9, "kinetic_energy_and_motion": "S 78%, Ge 21%; stretches Ge–S"}, {"frequency_cm-1": 459, "symmetry": "E", "area_percent_of_strongest": 1, "kinetic_energy_and_motion": "Be 88%; stretches Be–S"}, {"frequency_cm-1": 546, "symmetry": "B2", "area_percent_of_strongest": "<1", "kinetic_energy_and_motion": "Be 81%, S 16%; stretches Be–S"}], "optical_modes_by_where_symmetry_allows_them": {"Raman": "2A1 + 2B1", "Raman and infrared": "4B2 + 6E", "neither Raman nor infrared": "A2"}, "mean_electronic_permittivity": 7.87}, "structure": {"cell": {"a": 5.072, "c": 10.663}, "sites": [["Cu", "4d", 0, 0.5, 0.25], ["Be", "2a", 0, 0, 0], ["Ge", "2b", 0, 0, 0.5], ["S", "8i", 0.2398, 0.2398, 0.1198]], "relaxed_in": "r²SCAN", "starting_structure": "a calculated one, made by putting other elements into a structure from the Materials Project or the Crystallography Open Database and relaxing it with the learned potential PET-OMat"}, "ground_state": {"method": "r²SCAN", "program": "dft", "energy_above_hull_meV_per_atom": 26, "magnetic_order": "none"}, "notes_on_the_results": {"notes": ["The line at 318 cm⁻¹ is 94% as strong as the strongest, so a small error could make them change places.", "In the vibration at 345 cm⁻¹, with the largest move of an atom taken as 0.1 Å, the first-order changes of length include +0.04 Å for Be–S (2.14 Å long), +0.07 Å for Ge–S (2.26 Å long) and −0.06 Å for Cu–S (2.27 Å long).", "With a least direct gap of only 0.77 eV in r²SCAN, the Raman strengths are rough, and in our test a gap of 1.2 eV gave ZnO the wrong strongest line. They grow fast as a gap narrows, so any error in the gap shows in them, and a laser of 2.33 eV that is near the real gap, or above it, gives other strengths, by resonance.", "Polar modes are given at their transverse frequencies, with only the Raman area that is scattered within about 15 cm⁻¹ of those. Their longitudinal and oblique waves scatter at other frequencies, up to 561 cm⁻¹, and are left out of the lines, the total and the shares."]}, "run_times": {"this_property": ["r²SCAN DFPT Γ-point phonons, permittivity and Born charges with their ground state (8 atoms, 288 k-points, further k-points of its own for the field's response): 40 s on 16 vCPUs (AMD EPYC).", "r²SCAN DFPT Raman tensors and χ⁽²⁾ with their ground state (8 atoms, 5×5×5 k-mesh, 9×9×9 k-mesh for the density and further k-points of its own for the field's response): 3.6 min on 16 vCPUs (AMD EPYC).", "Together these used 68 vCPU-minutes."]}}